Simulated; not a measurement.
{"series": "Ions by the loss of CO from M(MeCp)(CO)2, in the gas", "what_changes": "the central atom, M", "about": "These values are gathered from the members' own records, and the series may have further members that aren't given here. A pair of members is compared in the methods that have both. The methods disagree on it if two put it in opposite orders, each by more than any stated margin, and it's otherwise too close to tell if one is within that margin. Signs are counted likewise. A percentage is null where the mean size is within the margin. Agreement between methods doesn't show that they're right.", "quantities": [{"quantity": "the threshold at 0 K of dissociative ionisation, in eV", "methods_and_checks": ["A threshold is the least energy that an electron has to bring for the parts at rest, with no barrier or resonance calculated, and a negative one means that the step gives out energy. Single points in PySCF, in a triple-zeta basis with diffuse functions (quadruple zeta for CCSD(T)), on ωB97X-D3(BJ) structures, with a shared spin–orbit shift and, unless the value is vertical, zero-point energy. A member may never have been made. Each ion has the lowest form that any start reached. Other isomers weren't searched for, and may lie lower. The check that follows covers only the members that are marked as within it. On 16 measured thresholds of dissociative ionisation (of halomethanes, three hydrides and three carbonyls), ωB97M-V is off by a mean of 0.25 eV (2.1%), which passes the limit of 3% that was set beforehand, as do its trends."], "members": [{"member": "e⁻ + Mo(MeCp)(CO)2 → Mo(MeCp)(CO)⁺ + CO + 2 e⁻", "ωB97M-V": 8.16, "PBE0-D3(BJ)": 8.46, "r²SCAN-D4": 8.66, "B2GP-PLYP-D3(BJ)": 8.54}, {"member": "e⁻ + Mn(MeCp)(CO)2 → Mn(MeCp)(CO)⁺ + CO + 2 e⁻", "note": "The methods disagree on the spin of Mn(MeCp)(CO)2: the singlet is lower in B2GP-PLYP-D3(BJ), by up to 0.26 eV. The relaxed Mn(MeCp)(CO)2 is taken as the triplet in every method. In the reference determinant of B2GP-PLYP-D3(BJ), Mn(MeCp)(CO)2 is a mixture of spins (⟨S²⟩ is 2.27, against 2.00 for a pure triplet), which makes B2GP-PLYP-D3(BJ) less sure.", "ωB97M-V": 6.99, "PBE0-D3(BJ)": 7.22, "r²SCAN-D4": 8.06, "B2GP-PLYP-D3(BJ)": 7.47}, {"member": "e⁻ + Co(MeCp)(CO)2 → Co(MeCp)(CO)⁺ + CO + 2 e⁻", "note": "The methods disagree on the spin of Co(MeCp)(CO)⁺: the doublet is lower in r²SCAN-D4 and B2GP-PLYP-D3(BJ), by up to 0.31 eV. The relaxed Co(MeCp)(CO)⁺ is taken as the quartet in every method. The double hybrid lies 0.93 eV outside the other functionals' range for this value. Either side may be wrong, as where one determinant describes a species badly.", "ωB97M-V": 8.22, "PBE0-D3(BJ)": 8.51, "r²SCAN-D4": 9.37, "B2GP-PLYP-D3(BJ)": 10.3}, {"member": "e⁻ + Rh(MeCp)(CO)2 → Rh(MeCp)(CO)⁺ + CO + 2 e⁻", "note": "ωB97M-V lies 0.32 eV outside the other functionals' range for this value, so the main value is unsure. In smaller compounds of transition metals where it did so, CCSD(T) usually lay towards the others.", "ωB97M-V": 8.68, "PBE0-D3(BJ)": 9.0, "r²SCAN-D4": 9.2, "B2GP-PLYP-D3(BJ)": 9.22}, {"member": "e⁻ + Ir(MeCp)(CO)2 → Ir(MeCp)(CO)⁺ + CO + 2 e⁻", "note": "ωB97M-V lies 0.33 eV outside the other functionals' range for this value, so the main value is unsure. In smaller compounds of transition metals where it did so, CCSD(T) usually lay towards the others.", "ωB97M-V": 9.49, "PBE0-D3(BJ)": 9.82, "r²SCAN-D4": 9.96, "B2GP-PLYP-D3(BJ)": 9.91}], "agreement": {"margin": 0.05, "all methods": {"on_each_member's_sign": {"agree": 5, "disagree": 0}, "on_each_pair's_order": {"agree": 7, "disagree": 2, "too_close_to_tell": 1}}, "PBE0-D3(BJ) against ωB97M-V": {"on_each_member's_sign": {"agree": 5, "disagree": 0}, "on_each_pair's_order": {"agree": 9, "disagree": 0, "too_close_to_tell": 1}, "mean_difference": 0.294, "mean_absolute_difference_as_percent_of_the_mean_size": 3.5, "mean_absolute_difference_in_changes_between_members_as_percent_of_their_mean_size": 4.2}, "r²SCAN-D4 against ωB97M-V": {"on_each_member's_sign": {"agree": 5, "disagree": 0}, "on_each_pair's_order": {"agree": 9, "disagree": 1}, "mean_difference": 0.742, "mean_absolute_difference_as_percent_of_the_mean_size": 8.9, "mean_absolute_difference_in_changes_between_members_as_percent_of_their_mean_size": 35.0}, "B2GP-PLYP-D3(BJ) against ωB97M-V": {"on_each_member's_sign": {"agree": 5, "disagree": 0}, "on_each_pair's_order": {"agree": 8, "disagree": 2}, "mean_difference": 0.78, "mean_absolute_difference_as_percent_of_the_mean_size": 9.4, "mean_absolute_difference_in_changes_between_members_as_percent_of_their_mean_size": 63.8}}}, {"quantity": "the threshold at 0 K of dissociative attachment, with the electron on what remains, in eV", "methods_and_checks": ["A threshold is the least energy that an electron has to bring for the parts at rest, with no barrier or resonance calculated, and a negative one means that the step gives out energy. Single points in PySCF, in a triple-zeta basis with diffuse functions (quadruple zeta for CCSD(T)), on ωB97X-D3(BJ) structures, with a shared spin–orbit shift and, unless the value is vertical, zero-point energy. A member may never have been made. Each ion has the lowest form that any start reached. Other isomers weren't searched for, and may lie lower. Thresholds of attachment aren't checked against measurements."], "members": [{"member": "e⁻ + Mo(MeCp)(CO)2 → Mo(MeCp)(CO)⁻ + CO", "note": "The methods disagree on the spin of Mo(MeCp)(CO)⁻: the quintet is lower in ωB97M-V, by up to 0.09 eV. The relaxed Mo(MeCp)(CO)⁻ is taken as the triplet in every method. The methods disagree on the spin of Mo(MeCp)(CO)⁻: the singlet is lower in B2GP-PLYP-D3(BJ), by up to 0.07 eV. The relaxed Mo(MeCp)(CO)⁻ is taken as the triplet in every method. Its own record has more doubts.", "ωB97M-V": 1.31, "PBE0-D3(BJ)": 1.47, "r²SCAN-D4": 1.5, "B2GP-PLYP-D3(BJ)": 1.57}, {"member": "e⁻ + Mn(MeCp)(CO)2 → Mn(MeCp)(CO)⁻ + CO", "note": "The methods disagree on the spin of Mn(MeCp)(CO)2: the singlet is lower in B2GP-PLYP-D3(BJ), by up to 0.26 eV. The relaxed Mn(MeCp)(CO)2 is taken as the triplet in every method. In the reference determinant of B2GP-PLYP-D3(BJ), Mn(MeCp)(CO)2 is a mixture of spins (⟨S²⟩ is 2.27, against 2.00 for a pure triplet), which makes B2GP-PLYP-D3(BJ) less sure. Its own record has more doubts.", "ωB97M-V": 0.49, "PBE0-D3(BJ)": 0.54, "r²SCAN-D4": 0.87, "B2GP-PLYP-D3(BJ)": 1.27}, {"member": "e⁻ + Co(MeCp)(CO)2 → Co(MeCp)(CO)⁻ + CO", "note": "The double hybrid lies 1.36 eV outside the other functionals' range for this value. Either side may be wrong, as where one determinant describes a species badly. In ωB97M-V, Co(MeCp)(CO)⁻ is a mixture of spins (⟨S²⟩ is 0.94, against 0.75 for a pure doublet), and no energy is corrected for that.", "ωB97M-V": 0.36, "PBE0-D3(BJ)": 0.63, "r²SCAN-D4": 0.99, "B2GP-PLYP-D3(BJ)": 2.34}, {"member": "e⁻ + Rh(MeCp)(CO)2 → Rh(MeCp)(CO)⁻ + CO", "ωB97M-V": 0.73, "PBE0-D3(BJ)": 0.98, "r²SCAN-D4": 1.02, "B2GP-PLYP-D3(BJ)": 0.95}, {"member": "e⁻ + Ir(MeCp)(CO)2 → Ir(MeCp)(CO)⁻ + CO", "ωB97M-V": 1.32, "PBE0-D3(BJ)": 1.57, "r²SCAN-D4": 1.54, "B2GP-PLYP-D3(BJ)": 1.45}], "agreement": {"margin": 0.05, "all methods": {"on_each_member's_sign": {"agree": 5, "disagree": 0}, "on_each_pair's_order": {"agree": 4, "disagree": 6}}, "PBE0-D3(BJ) against ωB97M-V": {"on_each_member's_sign": {"agree": 5, "disagree": 0}, "on_each_pair's_order": {"agree": 8, "disagree": 1, "too_close_to_tell": 1}, "mean_difference": 0.196, "mean_absolute_difference_as_percent_of_the_mean_size": 23.3, "mean_absolute_difference_in_changes_between_members_as_percent_of_their_mean_size": 19.3}, "r²SCAN-D4 against ωB97M-V": {"on_each_member's_sign": {"agree": 5, "disagree": 0}, "on_each_pair's_order": {"agree": 7, "disagree": 1, "too_close_to_tell": 2}, "mean_difference": 0.342, "mean_absolute_difference_as_percent_of_the_mean_size": 40.6, "mean_absolute_difference_in_changes_between_members_as_percent_of_their_mean_size": 38.0}, "B2GP-PLYP-D3(BJ) against ωB97M-V": {"on_each_member's_sign": {"agree": 5, "disagree": 0}, "on_each_pair's_order": {"agree": 4, "disagree": 5, "too_close_to_tell": 1}, "mean_difference": 0.674, "mean_absolute_difference_as_percent_of_the_mean_size": 80.0, "mean_absolute_difference_in_changes_between_members_as_percent_of_their_mean_size": 155.5}}}]}